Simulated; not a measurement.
{"formula": "CoPt3", "space_group": "Pmm2", "property": "plasma frequency and Fermi velocity", "method": {"name": "r²SCAN", "program": "The DFT code and BoltzTraP2 26.3.1", "known_error": "In our tests on 28 metals, its plasma frequencies missed the measured ones by 13% in the median and were mostly too high, most of all in the magnets Fe and FeSn, at 1.7 and 2.6 times the measured."}, "notes": ["BoltzTraP2 interpolated the bands from 1420 irreducible k-points. The sums over the Fermi surface are at 300 K, without spin–orbit coupling. The plasma frequency is Drude's, unscreened. All electrons are taken to have one mean free path λ, which isn't calculated. Correlations that make electrons heavier are left out.", "These are the figures of the magnetic order that is given, and can change much with that order.", "The remaining notes are on the crystal's structure and ground state.", "r²SCAN puts the magnetic metals Cr, Fe and Co too low in energy beside many of their compounds, so one that has been made can seem unstable, most of all where that element is among its competing phases.", "r²SCAN can give a metal moments that are too large, or that the real one lacks, and can choose the wrong order."], "caution": "The crystal's structure or ground state is in some doubt; see the notes after the results.", "values": {"plasma_frequency_eV": 5.71, "rms_fermi_velocity_1e5_m_per_s": 4.1, "resistivity_times_mean_free_path_1e-16_ohm_m2": 7.41, "lowest_plasma_frequency_eV": 4.87, "highest_plasma_frequency_eV": 6.79, "resistivity_times_mean_free_path_along_best_axis_1e-16_ohm_m2": 5.41, "resistivity_times_mean_free_path_along_worst_axis_1e-16_ohm_m2": 9.19, "spin_polarisation_of_current_percent": 22}, "structure": {"cell": {"a": 2.744, "b": 4.507, "c": 4.716}, "sites": [["Co", "1a", 0, 0, 0], ["Pt", "1b", 0, 0.5, 0.3247], ["Pt", "1c", 0.5, 0, 0.4922], ["Pt", "1d", 0.5, 0.5, 0.8299]], "relaxed_in": "r²SCAN", "starting_structure": "a calculated one from the Alexandria database"}, "ground_state": {"method": "r²SCAN", "program": "dft", "energy_above_hull_meV_per_atom": 102, "magnetic_order": "ferromagnetic", "kind_of_order_is_decided_in_this_method": false}, "notes_on_the_results": {"notes": ["The plasma frequency is 6.79 eV along a, 5.30 along c and 4.87 along b, with a root mean square of 5.71.", "The resistivity times λ is 5.41 × 10⁻¹⁶ Ω m² along a, 9.01 along c and 9.19 along b, with a harmonic mean of 7.41.", "The mean plasma frequency is 4.46 eV for the majority spin and 3.57 eV for the minority spin, which add in squares. In these sums the two spins have 0.29 and 0.79 states per eV and atom, with root-mean-square velocities of 6.19 and 3.00 × 10⁵ m/s. With one relaxation time, the current's spin polarisation is 22%, in favour of the majority spin.", "The remaining notes are on the crystal's structure and ground state.", "The crystal lies 102 meV per atom above another structure of this formula, a measured one (COD 1524398) in space group Pm-3m.", "The magnetic order is undecided, since the lowest states are too close to rank with confidence."]}, "run_times": {"this_property": ["r²SCAN single point with band energies, 6 runs (4 atoms, 3,400 k-points, spin-polarised): from 21 s (bands at 208 k-points) to 58 s (bands at 710 k-points) on 16 vCPUs, summing to 4.2 min.", "BoltzTraP2, band interpolation and Boltzmann transport, 3 runs (4 atoms, 15 bands): from 43 s (208 irreducible k-points) to 61 s (549 irreducible k-points) on 4 vCPUs (AMD EPYC), summing to 2.5 min.", "Together these used 78 vCPU-minutes."]}}